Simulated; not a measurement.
{"formula": "MoSeS", "space_group": "R3m", "property": "point defect", "of": {"defect": "S on Se's site"}, "method": {"name": "DD-RSH-CAM supercell at one k-point, with the atoms held where r²SCAN+rVV10 left them after a search in PBEsol, and corrected for its size", "program": "VASP 6.6.1, with our DFT code for the band gap and the permittivities, and pydefect 0.10.1 for the correction", "known_error": "This sort of defect wasn't checked systematically, but donors' levels deeper than 0.1 eV were 0.4 eV from measured ones on average, and anion vacancies' 0.2 eV."}, "notes": ["Charges from +2 to −2 were calculated, in a supercell of 48 atoms whose images lie 9.8 Å apart. There, at one mean-value k-point, away from Γ, VASP relaxed twelve defect structures with PBEsol, and then, with r²SCAN+rVV10, the best at each charge that the defect held. A relaxation stops, often at its first step in the second functional, once it is predicted to gain under 4 meV more in the first or 8 meV in the second, and that gain is counted. One that runs out of steps may have up to 50 meV left. The size correction (after Kumagai and Oba) uses a static permittivity of 6.6 to 16.0 by axis.", "VASP then ran DD-RSH-CAM on one of the defect's structures and on the perfect cell, with the atoms held. Those are the states that were stable in r²SCAN or might become so, and the hybrid hasn't tested any other charge. The valence-band top is the perfect cell's highest level, moved by r²SCAN's step from its k-point to the true top, and the gap of 1.3 eV is DD-RSH-CAM's by our DFT code. DD-RSH-CAM's share of exact exchange falls from 100% at short range to 8% at long range, which is the inverse of the crystal's electronic permittivity, and is half way between at 0.4 Å. Where a band edge is made of d levels whose shell isn't full, DD-RSH-CAM's gap can be far too wide: by 1 to 3 eV in the monoxides from MnO to NiO (Liu et al., 2020, J. Phys.: Condens. Matter 32, 015502). In our tests it is 0.7 eV too wide in TiO₂, whose shell is empty, and in LiCoO₂, whose cobalt has no moment, it is 6.5 eV where HSE06 gives 4.2.", "An electron that might trap itself beside it wasn't sought. Only the nearest neighbours are listed, so longer bonds may be left out."], "caution": "The crystal's structure or ground state is in some doubt; see the notes after the results.", "structure": {"cell": {"a": 3.241, "c": 19.07}, "sites": [["Mo", "3a", 0, 0, 0], ["Se", "3a", 0, 0, 0.2447], ["S", "3a", 0, 0, 0.4131]], "relaxed_in": "r²SCAN+rVV10", "starting_structure": "a calculated one from the Open Quantum Materials Database"}, "values": {"host_band_gap_eV": 1.35, "stable_charges": [0], "transition_levels": []}, "ground_state": {"method": "r²SCAN+rVV10", "program": "our DFT code", "energy_above_hull_meV_per_atom": 7, "magnetic_order": "none"}, "notes_on_the_results": {"notes": ["The defect is neutral at every Fermi level, with no level found in the gap. No positive state was found to be stable in the gap. No negative state was found to be stable in the gap.", "Counting from the valence-band top, the study from r²SCAN+rVV10's energies, in HSE06's gap of 1.4 eV, has no level in the gap.", "At a charge of 0, it has 3 Mo at 2.40 Å, where Se had 3 Mo at 2.52 Å.", "The remaining notes are on the crystal's structure and ground state.", "At its size, the gap in r²SCAN+rVV10 is typically 20 to 40% too narrow, by our tests, and can be under half the real one."]}, "run_times": {"this_property": ["Our DFT code, r²SCAN DFPT permittivity and Born charges with their ground state (3 atoms, 338 k-points, further k-points of its own for the field's response): 16 s on 4 vCPUs (AMD EPYC).", "Our DFT code, RPA@r²SCAN dielectric matrix at one q-point with its ground state (3 atoms, 16 k-points, 519 empty bands, 150 eV screening cutoff): 6 s on 4 vCPUs (AMD EPYC).", "Our DFT code, DD-RSH-CAM single point (3 atoms, 432 k-points): 16 s on 16 vCPUs (AMD EPYC).", "Our DFT code, DD-RSH-CAM's screened stand-in single point with band energies (3 atoms, 432 k-points, bands at 3 k-points): 47 s on 16 vCPUs (AMD EPYC).", "Our DFT code, r²SCAN single point, 2 runs (3 atoms): 3 s (196 k-points) and 4 s (722 k-points) on 4 vCPUs (AMD EPYC).", "Our DFT code, r²SCAN single point with band energies, 3 runs (3 atoms): from 4 s (196 k-points, bands at 37 k-points) to 6 s (432 k-points, bands at 4 k-points) on 4 vCPUs (AMD EPYC), summing to 16 s.", "Our DFT code, HSE06 single point with band energies (3 atoms, 432 k-points, bands at 3 k-points): 39 s on 16 vCPUs (AMD EPYC).", "Our DFT code, r²SCAN DFPT Γ-point phonons, permittivity and Born charges with their ground state (3 atoms, 338 k-points, further k-points of its own for the field's response): 28 s on 4 vCPUs (AMD EPYC).", "pydefect, finite-size charge corrections, 11 runs: 2 to 3 s each on 4 vCPUs (AMD EPYC), summing to 27 s.", "Its runs, timed or not, include those on the perfect crystal, and the semilocal search for the defect's structures."]}}